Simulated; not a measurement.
{"formula": "ZnS", "space_group": "F-43m", "property": "the electronic and static permittivities, Born charges and optical vibrations at Γ", "method": {"name": "the dielectric response, starting from the crystal as relaxed in LDA", "program": "our DFT code", "run_in": "LDA", "as_run": ["Our DFT code calculated the response to a field and the vibrations at Γ by perturbation theory in LDA, for the relaxed crystal. The k-mesh may be coarse for the vibrations. It wasn't refined further, since a small error in their forces would change the static permittivity by under 4%."], "by_quantity": ["birefringence: LDA, of the electrons alone, at long wavelengths; in size", "refractive index: LDA, of the electrons alone, at long wavelengths"], "in_general": "Perturbation theory gives the electronic permittivity and, except in most magnets, the Born charges. Where it can't take the ground state's functional, another stands in. Harmonic vibrations give the ions' part. Against measurements, r²SCAN's electronic permittivity was typically 5% off (HSE06's 2%), at worst 31% high or 66% low, and the top frequency 3%. Across 120 crystals, r²SCAN's static permittivity was typically 4% off below 20, and 21% above. Our DFT code gives the electrons' response and force constants. A repeat uses VASP. Our own scripts take slopes where runs give only forces or Berry phases, impose symmetry and sum rules, find the modes, and apply Gonze and Lee's formulas."}, "notes": ["Our DFT code calculated the response to a field and the vibrations at Γ by perturbation theory in LDA, for the relaxed crystal. The k-mesh may be coarse for the vibrations. It wasn't refined further, since a small error in their forces would change the static permittivity by under 4%."], "structure": {"cell": {"a": 5.297}, "sites": [["Zn", "4a", 0, 0, 0], ["S", "4c", 0.25, 0.25, 0.25]], "relaxed_in": "LDA", "starting_structure": "a measured one from the Crystallography Open Database"}, "values": {"electronic_permittivity": 6.18, "static_permittivity": 8.8, "refractive_index": 2.487, "birefringence": 0, "lowest_optical_vibration_at_Γ_in_cm⁻¹": 291, "highest_vibration_at_Γ_without_the_longitudinal_shift_in_cm⁻¹": 291, "highest_vibration_at_Γ_with_the_longitudinal_shift_in_cm⁻¹": 348}, "notes_on_the_results": {"notes": ["Electronic permittivity ε∞, with the ions held: 6.18. Well below the gap and above the vibrations, the mean gives a refractive index of 2.487.", "Born charges in e, as means over directions: Zn +1.90, S −1.90.", "Static permittivity, with the ions free and the cell held: 8.82. The ions' part comes from the vibration at 291 cm⁻¹, whose kinetic energy is 67% S and 33% Zn.", "Optical vibrations at Γ, without the longitudinal shift, in cm⁻¹: 291* (×3). Those marked * are infrared-active. With the field that a long polar wave brings, the highest frequency in any direction is 348 cm⁻¹."]}, "run_times": {"this_calculation": ["Our DFT code, LDA DFPT Γ-point phonons, permittivity and Born charges with their ground state (2 atoms, 7×7×7 k-mesh, 8×8×8 k-mesh for the field's response in a reduced basis): 11 s on 4 vCPUs (Intel Xeon)."]}}